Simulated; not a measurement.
{"formula": "Mn3Cr(PO4)6", "space_group": "R3", "property": "relaxed structure and formation energy", "method": {"name": "r²SCAN", "program": "dft", "known_error": "On oxides and halides in our tests, it missed measured formation enthalpies by 0.07 eV per atom and volumes by 1% on average. Its competing phases and elements may have used any of our builds. Put on one zero, their energies agreed within 0.13 meV per atom in nine of ten, but about one magnetic run in fifty ended in another state."}, "notes": ["A learned potential took the relaxation's first steps, and DFT finished it. No distortion of lower symmetry was looked for, except any that an order of spins or orbitals brings, so the crystal may be unstable against one.", "The hull is built from a list of measured and predicted phases of these elements, in the same method. Most of those were relaxed by a learned potential and then loosely by DFT, which in a few left the potential's cell as it was.", "In our tests the cohesive energies of 22 transition metals missed by 0.4 eV per atom on average, and a compound carries its elements' errors in proportion.", "A label such as Mn1 counts that element's sites, in the structure's order.", "r²SCAN can choose the wrong magnetic order, or give one to a crystal that really has none."], "caution": "Some of these results are doubtful; see the notes after them.", "structure": {"cell": {"a": 8.094, "c": 21.316}, "sites": [["Mn", "3a", 0, 0, 0], ["Mn", "3a", 0, 0, 0.2155], ["Mn", "3a", 0, 0, 0.508], ["Cr", "3a", 0, 0, 0.7214], ["P", "9b", 0.0003, 0.7219, 0.1116], ["P", "9b", 0.0019, 0.2857, 0.6092], ["O", "9b", 0.0004, 0.81, 0.0489], ["O", "9b", 0.0293, 0.1969, 0.9486], ["O", "9b", 0.0842, 0.2166, 0.5571], ["O", "9b", 0.0913, 0.2224, 0.2651], ["O", "9b", 0.1485, 0.4821, 0.3382], ["O", "9b", 0.1617, 0.6821, 0.437], ["O", "9b", 0.1974, 0.75, 0.1234], ["O", "9b", 0.2017, 0.7518, 0.8313]], "relaxed_in": "r²SCAN", "before_relaxation": {"source": "a calculated one from the Alexandria database", "space_group": "R3", "cell": {"a": 8.271, "c": 21.777}, "sites": [["Mn", "3a", 0, 0, 0], ["Mn", "3a", 0, 0, 0.2132], ["Mn", "3a", 0, 0, 0.5068], ["Cr", "3a", 0, 0, 0.7189], ["P", "9b", 0.0007, 0.7187, 0.1101], ["P", "9b", 0.0019, 0.2861, 0.6085], ["O", "9b", 0.0058, 0.81, 0.0478], ["O", "9b", 0.0284, 0.1971, 0.9468], ["O", "9b", 0.0834, 0.2189, 0.5566], ["O", "9b", 0.0889, 0.2234, 0.2634], ["O", "9b", 0.1437, 0.4735, 0.3366], ["O", "9b", 0.1587, 0.6837, 0.4379], ["O", "9b", 0.1984, 0.7529, 0.1218], ["O", "9b", 0.1987, 0.748, 0.8288]]}}, "values": {"formation_energy_eV_per_atom": -2.097, "energy_above_hull_meV_per_atom": 61, "cohesive_energy_eV_per_atom": 5.09, "band_gap_eV": 0.66, "gap_is_direct": false, "least_direct_gap_eV": 0.68, "density_g_per_cm3": 3.24, "volume_Å3_per_atom": 11.86, "magnetic_order": "ferrimagnetic", "kind_of_order_is_decided_in_this_method": true, "net_moment_μB_per_formula_unit": 3.0, "dimensions_of_bonding": 3, "is_polar": true, "nearest_neighbours_Å": {"P–O": 1.52, "Cr–O": 1.79, "Mn–O": 1.85}, "neighbours": {"Mn1 and Mn3": "6 O at 1.85 to 1.90 Å [MnO₆ octahedron, angles 85 to 95°]", "Mn2": "6 O (3 at 1.88 and 3 at 1.89 Å) [MnO₆ octahedron]", "Cr": "6 O (3 at 1.79 and 3 at 1.83 Å) [CrO₆ octahedron]", "P1 and P2": "4 O at 1.52 to 1.56 Å", "O1, O2, O3, O4, O7 and O8": "1 P at 1.52 to 1.54 Å and 1 Mn at 1.85 to 1.90 Å (P–O–Mn 136 to 152°)", "O5 and O6": "1 P at 1.56 Å and 1 Cr at 1.79 to 1.83 Å (P–O–Cr 144 to 157°)"}, "lowest_mixture_of_other_formulas": [{"formula": "MnP2O7", "space_group": "P-1", "share_of_atoms": 0.882, "formation_energy_eV_per_atom": -2.223, "structure_is_from": "the Materials Project"}, {"formula": "Cr5O12", "space_group": "Pbcn", "share_of_atoms": 0.1, "formation_energy_eV_per_atom": -1.969, "structure_is_from": "the Materials Project"}, {"formula": "O2", "space_group": "C2/m", "share_of_atoms": 0.018, "formation_energy_eV_per_atom": -0.028, "structure_is_from": "the Materials Project"}], "energy_above_that_mixture_meV_per_atom": 61}, "notes_on_the_results": {"notes": ["In r²SCAN+U the crystal comes out ferromagnetic instead.", "Through its 6 O, each Mn shares corners with 6 P. Through its 6 O, Cr shares corners with 6 P. Through its 4 O, each P shares corners with 3 Mn and 1 Cr.", "The formation energy is relative to antiferromagnetic δ-Mn (lower in r²SCAN than its usual form), antiferromagnetic bcc Cr, black P (measured enthalpies usually start from red P or else from white P, which lies higher) and O₂ molecules.", "No other structure of this formula was found to lie lower.", "The band gap is indirect, from a point near k = (0.59, −0.17, 0.38) to the zone-boundary point k = (0, 0.5, 1). Both edges of the gap belong to the majority spin. The least direct gap within one spin lies at a point near k = (0.59, −0.35, 0.56). Here k is in the reciprocal axes of the conventional cell.", "Without a U, the gap in r²SCAN of a compound with moments on an open d shell can be several times too narrow."]}, "run_times": {"relaxation_and_ground_state": ["The learned potential PET-OMat, first guess at the structure, which DFT may not use (34 atoms): 13 s on 4 vCPUs (AMD EPYC).", "r²SCAN single point, 37 runs: from 11 s (34 atoms, 4×4×4 k-mesh, light settings) to 2.2 min (68 atoms, 64 k-points, spin-polarised) on 16 vCPUs, summing to 23 min.", "r²SCAN relaxation, 3 runs (spin-polarised): from 59 s (68 atoms, 24 k-points, 5 steps) to 86 s (34 atoms, 4×4×4 k-mesh, 9 steps) on 16 vCPUs, summing to 3.7 min.", "r²SCAN single point, 2 runs (34 atoms, 4×4×4 k-mesh, spin-polarised, light settings): 38 to 47 s each on 16 vCPUs.", "r²SCAN single point with band energies, 2 runs (34 atoms, 128 k-points, spin-polarised): 56 s (bands at 50 k-points) and 71 s (bands at 72 k-points) on 16 vCPUs (AMD EPYC).", "Together these used 8.0 vCPU-hours."]}}